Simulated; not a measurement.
{"formula": "Ce6C2NCl3", "space_group": "C2/m", "property": "band gap", "method": {"name": "HSE06, without phonons or spin–orbit coupling", "program": "dft", "known_error": "In our tests HSE06 left no gap in two magnets that are measured to have one of about 1 eV or more."}, "notes": ["The calculation keeps the crystal's symmetry, so it could miss a gap that needs orbitals or charges to order, or atoms to pair.", "The remaining notes are on the crystal's structure and ground state.", "r²SCAN leaves the 4f electron of trivalent Ce at the Fermi level, which can make an insulator a metal. A partly filled 4f shell has several states in r²SCAN, and a calculation can end in one that is up to 0.1 eV per atom above the lowest.", "r²SCAN can give a metal moments that are too large, or that the real one lacks, and can choose the wrong order."], "structure": {"cell": {"a": 6.459, "b": 11.183, "c": 7.449, "beta": 106.81}, "sites": [["Ce", "4i", 0.2665, 0, 0.8076], ["Ce", "8j", 0.2289, 0.165, 0.1918], ["C", "4g", 0, 0.3335, 0], ["N", "2a", 0, 0, 0], ["Cl", "2d", 0, 0.5, 0.5], ["Cl", "4h", 0, 0.1692, 0.5]], "relaxed_in": "r²SCAN", "starting_structure": "a calculated one from the Alexandria database"}, "values": {"band_gap_eV": 0.0}, "ground_state": {"method": "r²SCAN", "program": "dft", "energy_above_hull_meV_per_atom": 0, "band_gap_eV": 0.0, "magnetic_order": "antiferromagnetic"}, "run_times": {"this_property": ["HSE06 single point with band energies, 2 runs (24 atoms, 40 k-points, bands at 12 k-points, spin-polarised): 47 to 88 min each on 32 vCPUs (Intel Xeon).", "PBEsol+U single point, with its SCF unconverged, 2 runs (24 atoms, 6 k-points, spin-polarised): 9.1 to 9.6 min each on 4 vCPUs (Intel Xeon).", "PBEsol+U single point (24 atoms, 6 k-points, spin-polarised): 4.1 min on 16 vCPUs (Intel Xeon).", "PBEsol+U single point (24 atoms, 6 k-points, spin-polarised): 63 s on 4 vCPUs (Intel Xeon).", "PBEsol+U search for the lowest filling of the orbitals (24 atoms, 6 k-points, spin-polarised, light settings): 9.6 min on 16 vCPUs (Intel Xeon).", "Together these used 77 vCPU-hours."]}}